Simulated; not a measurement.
{"material": "amorphous SiO₂/largely crystalline HfO₂ with an oxide layer of 75% Yb and 25% Be", "family": "dipole layers between amorphous silica and largely crystalline hafnia", "design": {"dopant": "Be", "codopant": "Yb", "share": 75}, "added_cations_1e14_per_cm2": {"Be": 1.81, "Yb": 5.44}, "method": "Learned potentials made this structure. NEP89 quenched the two films, and PET-MAD relaxed them, and then, with every mass set to 25 u, melted the middle of the stack at 5000 K, held it at 3200 K for 4.5 ps, cooled it to 1400 K in 9 ps and then to 100 K, and relaxed it. r²SCAN in VASP at 420 eV (PAW, Γ point, dipole correction) then relaxed it for up to 12 steps, towards 0.12 eV/Å. Atoms tagged 0 stayed where the potentials put them, and those tagged 2 moved as one body. A threshold shift is the vacuum step of a blank, which is the same stack with a layer of HfO₂, less this stack's. The learned potential is poor for open 4f shells, so it melted Lu in place of Yb, and only the DFT relaxation tells the two apart. There Yb is trivalent, with its 4f electrons held in the core, so their levels are left out of the gap. Our DFT code has no PAW file of Eu, Gd or Yb with 4f in the core, so VASP calculated these cells. The undoped ones are our DFT code's.", "check_against_measurements": "This method missed its check: for six elements, differences between mean shifts were 0.32 V off, where 0.25 was allowed and predicting no change gives 0.44. That supports a large change's direction, and not its size. The other quantities are unchecked. No measured shift was compared for Be. No measured shift was compared for Yb.", "limits": "There is no silicon channel, gate metal or fixed charge, and the layer was put at the interface by hand. The potentials have no explicit long-range electrostatics. PET-MAD's energies favour large dipoles more than r²SCAN's do, so it probably exaggerates differences between layers. The slab's free faces can set its gap. The melt's height is fixed by an assumed volume for each oxide, which the added thickness mostly repeats.", "note": "This is one small glass. Its step scatters from glass to glass by 0.6 to 1.2 V, depending on the layer, so only the mean of many is a prediction. A state's shares are of its weight inside VASP's PAW spheres, and another division would give other shares.", "zero_of_the_shifts": "The blank only adds HfO₂ to HfO₂, which should shift nothing, yet its vacuum step lies 0.26 ± 0.05 V from that of the stack with no layer, for an unknown cause. So the zero of these shifts is unsure by about that much, and those from the blank were mostly more negative than the measured ones.", "threshold_shift_of_all_cells_V": {"mean": -0.31, "standard_error": 0.082, "cells": 125, "mean_from_the_stack_with_no_layer": -0.051}, "r2SCAN": {"vacuum_step_hafnia_less_silica_eV": -1.599, "slab_gap_eV": 3.905, "highest_filled_state_shares": {"Si": 0.0, "O": 0.76, "Hf": 0.02, "Be": 0.0, "Yb": 0.22}, "lowest_empty_state_shares": {"Si": 0.0, "O": 0.17, "Hf": 0.82, "Be": 0.0, "Yb": 0.01}, "threshold_shift_V": -0.494, "largest_force_left_eV_per_angstrom": 0.218, "dopants": {"Be": {"effective_coordination_number": 2.94, "oxygen_bond_angstrom": 1.549, "share_of_its_oxygens_on_Si": 0.83, "share_of_its_oxygens_on_Hf": 0.0}, "Yb": {"effective_coordination_number": 5.39, "oxygen_bond_angstrom": 2.218, "share_of_its_oxygens_on_Si": 0.23, "share_of_its_oxygens_on_Hf": 0.73}}, "Si_O_Si_bridges": 43, "oxygens_on_one_Si": 10, "O_O_bonds": 0}, "structure_from_the_learned_potentials": {"cell_angstrom": [10.5, 10.5, 29.0], "elements": "Si O Si Si Si O O O O Si O O Si O O O O O Si O O Si O O Si Si O Si O Si O O O O Si O O Si O Si O O O Si Si O Si Si Si O Si O O O Si O O O O O O O O Si O O O O O Si O O O Hf Hf Hf Hf Hf Hf O Hf O Hf O O O O O Hf Hf O O O O Hf O O O Hf O O O O O Hf O O O O Hf Hf Hf Hf O O O O O O O O Hf O Hf O O O Hf O O O O Hf O O O O Hf O Hf O O Hf O O Be Yb O O O Yb Yb O O O O O Yb O O Yb Be Yb", "tags": "1111011000111011111000110010011000100100011110010011110001100100001101111212212111112121222112222111121212112122121122111121122111221122222212221111111111111111111", "positions_angstrom": [[8.825, 8.51, 12.089], [9.386, 10.028, 12.024], [5.997, 7.627, 11.574], [2.715, 7.982, 9.509], [8.864, 7.868, 6.474], [10.066, 2.044, 11.984], [2.257, 7.928, 11.09], [5.533, 2.681, 6.812], [7.373, 4.471, 6.172], [2.384, 2.802, 9.027], [3.689, 8.216, 16.894], [9.361, 3.994, 10.482], [5.255, 4.688, 11.651], [10.433, 10.126, 8.702], [3.477, 9.454, 9.49], [8.715, 1.132, 9.937], [8.999, 7.957, 10.569], [3.218, 1.644, 9.803], [7.906, 7.395, 9.494], [9.747, 3.645, 5.523], [7.304, 3.575, 8.616], [9.928, 2.061, 5.903], [4.638, 8.362, 11.833], [9.197, 7.779, 13.442], [4.35, 5.27, 8.932], [6.373, 3.944, 7.322], [2.93, 10.093, 12.78], [0.784, 9.171, 7.69], [3.167, 4.187, 8.812], [2.571, 3.846, 12.902], [1.093, 4.165, 12.211], [6.188, 0.344, 5.793], [8.029, 0.079, 7.638], [1.421, 7.861, 8.376], [0.174, 3.323, 11.176], [2.064, 2.247, 7.564], [4.922, 0.519, 8.145], [5.93, 1.618, 11.973], [10.311, 8.581, 6.553], [8.949, 4.845, 6.304], [3.718, 6.763, 9.011], [2.742, 4.53, 14.367], [7.14, 8.489, 12.408], [8.55, 4.476, 9.174], [4.229, 0.402, 9.576], [1.906, 10.106, 7.007], [2.13, 1.106, 6.431], [8.933, 0.989, 11.541], [5.07, 1.144, 6.645], [5.334, 5.141, 7.663], [3.119, 8.534, 12.414], [3.0, 7.694, 13.771], [5.381, 0.748, 10.709], [7.87, 5.823, 9.68], [7.746, 10.481, 6.032], [3.649, 1.097, 5.847], [9.071, 6.394, 5.799], [5.323, 4.804, 10.076], [5.944, 3.256, 11.976], [9.815, 1.931, 7.532], [0.899, 1.515, 5.432], [5.142, 1.111, 13.287], [9.45, 4.824, 7.861], [9.256, 0.728, 8.471], [8.181, 7.773, 7.959], [7.981, 8.925, 5.593], [0.739, 3.417, 15.708], [7.504, 1.258, 12.318], [8.751, 1.072, 5.315], [9.674, 3.369, 16.111], [6.438, 7.854, 10.022], [1.045, 2.948, 9.878], [8.398, 9.946, 15.036], [6.962, 9.058, 23.256], [4.958, 7.266, 18.302], [8.712, 6.474, 22.157], [5.21, 1.223, 22.154], [3.468, 4.562, 19.501], [5.21, 6.472, 22.158], [8.576, 3.476, 19.907], [6.894, 4.632, 19.614], [8.965, 1.869, 16.087], [7.453, 8.206, 14.629], [1.557, 4.006, 19.656], [1.709, 10.353, 23.625], [10.492, 6.256, 18.349], [10.465, 5.066, 21.677], [3.075, 6.405, 18.882], [10.461, 9.061, 23.256], [1.71, 6.473, 22.161], [10.458, 10.315, 21.672], [1.701, 8.881, 19.421], [6.88, 3.219, 17.868], [3.459, 10.31, 21.67], [10.461, 3.809, 23.258], [6.962, 2.336, 21.866], [1.708, 2.659, 23.682], [4.908, 8.855, 19.673], [7.09, 5.486, 16.131], [10.244, 8.814, 17.563], [8.691, 6.166, 20.113], [8.712, 7.91, 23.683], [5.818, 9.431, 15.031], [5.21, 10.351, 23.627], [6.833, 9.825, 19.572], [10.462, 7.591, 21.866], [1.963, 5.964, 16.191], [7.587, 5.684, 18.051], [8.709, 10.352, 23.631], [3.311, 10.079, 19.652], [8.712, 1.223, 22.156], [3.461, 9.059, 23.255], [10.464, 10.025, 19.524], [1.711, 7.913, 23.685], [5.21, 0.875, 19.97], [3.5, 3.226, 17.915], [6.963, 10.309, 21.671], [3.46, 7.585, 21.869], [3.547, 0.537, 17.928], [1.747, 0.433, 16.017], [8.253, 7.17, 16.179], [5.196, 2.021, 18.162], [10.46, 2.343, 21.863], [8.507, 2.019, 18.397], [10.324, 0.909, 18.046], [6.962, 7.586, 21.867], [8.708, 5.101, 23.628], [8.744, 7.41, 18.286], [8.754, 8.885, 19.723], [5.17, 1.424, 16.178], [5.211, 2.659, 23.68], [3.457, 5.058, 21.675], [10.191, 4.7, 19.534], [5.371, 6.092, 19.963], [6.958, 5.06, 21.672], [3.46, 2.336, 21.867], [5.209, 5.1, 23.63], [3.46, 3.808, 23.258], [8.712, 2.66, 23.684], [1.708, 1.225, 22.152], [1.697, 0.952, 19.964], [5.211, 7.91, 23.681], [6.961, 3.807, 23.256], [1.711, 5.102, 23.637], [3.711, 4.7, 12.084], [1.675, 4.651, 15.484], [3.821, 6.409, 15.173], [6.161, 6.547, 14.71], [9.848, 3.563, 17.762], [8.702, 0.864, 20.055], [10.172, 10.419, 16.096], [6.742, 0.824, 14.935], [7.006, 0.613, 18.05], [6.797, 8.24, 18.219], [2.817, 2.286, 12.862], [5.17, 5.743, 16.956], [5.208, 3.509, 19.775], [3.831, 10.17, 15.881], [8.591, 4.341, 15.436], [5.999, 6.074, 12.097], [1.621, 7.423, 17.649], [3.525, 0.975, 12.935], [1.799, 1.93, 17.652]]}, "structure_after_r2SCAN": {"cell_angstrom": [10.5, 10.5, 29.0], "elements": "Si O Si Si Si O O O O Si O O Si O O O O O Si O O Si O O Si Si O Si O Si O O O O Si O O Si O Si O O O Si Si O Si Si Si O Si O O O Si O O O O O O O O Si O O O O O Si O O O Hf Hf Hf Hf Hf Hf O Hf O Hf O O O O O Hf Hf O O O O Hf O O O Hf O O O O O Hf O O O O Hf Hf Hf Hf O O O O O O O O Hf O Hf O O O Hf O O O O Hf O O O O Hf O Hf O O Hf O O Be Yb O O O Yb Yb O O O O O Yb O O Yb Be Yb", "tags": "1111011000111011111000110010011000100100011110010011110001100100001101111212212111112121222112222111121212112122121122111121122111221122222212221111111111111111111", "positions_angstrom": [[8.579, 8.476, 12.165], [9.237, 9.969, 12.218], [5.863, 7.603, 11.456], [2.696, 7.978, 9.502], [8.864, 7.868, 6.474], [10.111, 1.944, 11.937], [2.106, 7.935, 11.05], [5.533, 2.681, 6.812], [7.373, 4.471, 6.172], [2.384, 2.802, 9.027], [2.944, 7.405, 16.721], [9.336, 3.956, 10.477], [5.216, 4.711, 11.812], [10.433, 10.126, 8.702], [3.488, 9.438, 9.533], [8.732, 1.048, 9.952], [8.802, 8.054, 10.6], [3.212, 1.634, 9.768], [7.828, 7.407, 9.475], [9.747, 3.645, 5.523], [7.304, 3.575, 8.616], [9.928, 2.061, 5.903], [4.418, 8.055, 11.838], [8.819, 7.525, 13.41], [4.35, 5.27, 8.932], [6.373, 3.944, 7.322], [2.93, 9.916, 12.992], [0.784, 9.171, 7.69], [3.167, 4.187, 8.812], [2.547, 3.57, 12.831], [1.156, 4.049, 12.081], [6.188, 0.344, 5.793], [8.029, 0.079, 7.638], [1.421, 7.861, 8.376], [0.15, 3.236, 11.109], [2.064, 2.247, 7.564], [4.922, 0.519, 8.145], [5.923, 1.602, 12.03], [10.311, 8.581, 6.553], [8.949, 4.845, 6.304], [3.718, 6.763, 9.011], [2.35, 3.828, 14.408], [6.879, 8.554, 12.335], [8.546, 4.482, 9.176], [4.23, 0.401, 9.582], [1.906, 10.106, 7.007], [2.13, 1.106, 6.431], [8.916, 0.925, 11.564], [5.07, 1.144, 6.645], [5.334, 5.141, 7.663], [2.935, 8.382, 12.437], [2.602, 7.56, 13.782], [5.334, 0.734, 10.756], [7.867, 5.832, 9.678], [7.746, 10.481, 6.032], [3.649, 1.097, 5.847], [9.071, 6.394, 5.799], [5.157, 4.848, 10.222], [5.84, 3.242, 12.08], [9.815, 1.931, 7.532], [0.899, 1.515, 5.432], [5.178, 0.953, 13.318], [9.45, 4.824, 7.861], [9.256, 0.728, 8.471], [8.181, 7.773, 7.959], [7.981, 8.925, 5.593], [-0.067, 2.882, 15.304], [7.501, 1.334, 12.215], [8.751, 1.072, 5.315], [8.945, 2.598, 15.821], [6.297, 7.804, 9.909], [0.991, 2.9, 9.788], [7.62, 9.092, 15.184], [6.167, 8.089, 22.981], [4.18, 6.402, 18.088], [7.917, 5.505, 21.882], [4.414, 0.253, 21.88], [2.708, 3.673, 19.26], [4.415, 5.503, 21.883], [7.818, 2.56, 19.619], [6.127, 3.71, 19.333], [8.311, 1.052, 15.802], [6.771, 7.509, 14.42], [0.787, 3.113, 19.404], [0.914, 9.384, 23.351], [9.73, 5.363, 18.107], [9.67, 4.096, 21.403], [2.296, 5.488, 18.596], [9.666, 8.092, 22.982], [0.915, 5.503, 21.887], [9.662, 9.346, 21.398], [0.925, 7.973, 19.221], [6.104, 2.276, 17.635], [2.664, 9.341, 21.396], [9.666, 2.84, 22.984], [6.167, 1.366, 21.592], [0.913, 1.69, 23.407], [4.155, 7.95, 19.458], [6.324, 4.721, 15.86], [9.517, 7.925, 17.367], [7.9, 5.224, 19.846], [7.917, 6.941, 23.409], [5.154, 8.671, 14.824], [4.415, 9.382, 23.352], [6.084, 8.95, 19.281], [9.667, 6.622, 21.592], [1.117, 5.441, 15.715], [6.812, 4.787, 17.782], [7.914, 9.382, 23.356], [2.55, 9.13, 19.391], [7.917, 0.254, 21.881], [2.666, 8.089, 22.98], [9.684, 9.082, 19.264], [0.915, 6.943, 23.41], [4.468, -0.047, 19.711], [2.715, 2.349, 17.706], [6.168, 9.339, 21.396], [2.665, 6.616, 21.594], [2.763, -0.33, 17.742], [1.014, -0.309, 15.822], [7.518, 6.358, 15.939], [4.37, 1.131, 17.941], [9.665, 1.374, 21.589], [7.763, 1.132, 18.133], [9.544, -0.005, 17.82], [6.167, 6.616, 21.593], [7.913, 4.132, 23.353], [7.975, 6.507, 18.033], [7.981, 7.964, 19.468], [4.259, 0.593, 15.961], [4.416, 1.69, 23.406], [2.662, 4.089, 21.4], [9.422, 3.795, 19.26], [4.574, 5.152, 19.7], [6.163, 4.09, 21.398], [2.665, 1.367, 21.592], [4.414, 4.131, 23.356], [2.664, 2.838, 22.983], [7.917, 1.69, 23.409], [0.913, 0.255, 21.878], [0.916, 0.024, 19.715], [4.416, 6.941, 23.407], [6.166, 2.838, 22.981], [0.915, 4.133, 23.363], [3.713, 4.726, 12.46], [0.972, 4.026, 15.172], [3.168, 5.837, 14.969], [5.433, 5.845, 14.493], [9.149, 2.66, 17.493], [7.856, -0.069, 19.766], [9.51, 9.524, 15.867], [6.114, 0.074, 15.166], [6.253, -0.28, 17.687], [6.03, 7.344, 17.993], [2.971, 2.09, 12.492], [4.409, 4.974, 16.678], [4.436, 2.602, 19.52], [3.031, 9.335, 15.504], [7.746, 3.493, 15.222], [6.104, 6.093, 12.093], [0.844, 6.57, 17.416], [3.597, 0.799, 12.965], [1.049, 1.023, 17.568]]}, "run_times": ["melt and quench of 2 cells with the learned potential PET-MAD, 64 runs (163 atoms): 3,358 to 9,322 s each on 4 vCPUs (AMD EPYC).", "r²SCAN relaxation in VASP, 128 runs (163 atoms): 1,114 to 22,033 s each on 16 vCPUs (AMD EPYC, Intel Xeon).", "HSE06 single point in VASP, 4 runs (163 atoms): 1,211 to 2,397 s each on 16 vCPUs (AMD EPYC, Intel Xeon)."]}